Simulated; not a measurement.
{"formula": "Nb3Al3N", "space_group": "Fd-3m", "property": "optical response and colour of a metal", "method": {"name": "r²SCAN", "program": "dft", "known_error": "In our tests on 21 metals, its reflectance near 633 nm missed the measured one by 4 percentage points in the median, but by 19 to 28 in copper, TiN and AuAl₂, and in an earlier test by 38 in VN."}, "notes": ["The spectrum is that of independent particles, without local fields or spin–orbit coupling. The free electrons' damping isn't calculated, but taken as 0.1 eV. The transitions between bands are smeared by 0.1 eV, and their lifetimes, which would smooth peaks and dips, are left out.", "A reflectance is a flat surface's at normal incidence, and the colour is that of its mirror reflection in daylight. They and ε are means over polarisations. The film is free-standing and has that mean ε, and the sunlight is AM1.5G. The sphere is far smaller than the wavelength, and a value for a range is a mean over photon energy. The dip is the lowest clear local minimum from 390 to 750 nm, and its place is only rough.", "The lowest plasmon is taken as the first energy at which ε₁ rises through zero with an ε₂ under 2, or under 5 if that zero is sharp. The strongest peak of energy loss can lie far higher. Over 8 eV ε₁ often grazes zero, so the plasmon can be many eV wide, and another zero could have counted. Its energy hasn't been tested against measurement."], "structure": {"origin_choice": 2, "cell": {"a": 11.707}, "sites": [["Nb", "48f", 0.4311, 0.125, 0.125], ["Al", "16c", 0, 0, 0], ["Al", "32e", 0.2125, 0.2125, 0.2125], ["N", "16d", 0.5, 0.5, 0.5]], "relaxed_in": "r²SCAN", "starting_structure": "a calculated one from the Alexandria database"}, "values": {"unscreened_plasma_energy_of_free_electrons_eV": 2.73, "lowest_plasmon_eV": 18.87, "interband_onset_eV": null, "reflectance_percent": {"450 nm": 50, "550 nm": 51, "633 nm": 56, "650 nm": 57}, "permittivity_at_633_nm": {"ε1": 7.4, "ε2": 29}, "dip_in_reflectance": {"wavelength_nm": 410, "reflectance_percent": 50}, "interband_ε2": {"0.5 eV": 15, "0.75 eV": 23, "1 eV": 29, "1.25 eV": 26, "1.5 eV": 24, "2 eV": 28, "3 eV": 20, "5 eV": 9.9}, "colour_CIELAB": {"L*": 78, "a*": 2, "b*": 2, "C*": 3}, "sunlight_absorbed_by_an_opaque_piece_percent": 46, "daylight_through_a_10_nm_film_percent": 19, "absorption_of_a_small_sphere_in_water_um2_per_um3": {"400 to 700 nm": 9.9, "700 to 1350 nm": 3.2}, "mean_interband_ε2_from_800_to_2500_nm": 25}, "ground_state": {"method": "r²SCAN", "program": "dft", "energy_above_hull_meV_per_atom": 42, "magnetic_order": "none"}, "notes_on_the_results": {"notes": ["The mean ε₁ first rises through zero at 0.46 eV, but with an ε₂ of 22 that is too damped to count as a plasmon. The lowest zero that is sharp, or has little loss, is the plasmon at 18.87 eV.", "Up to 8 eV, the mean ε₂ of the transitions between bands has local peaks of 30 at 1.1 eV, 32 at 1.8 eV and 13 at 5.4 eV. It is already over 1 at 0.3 eV, the lowest energy that is looked at, so no onset is given. A clear window, in which it stays under 1 just above the plasmon, is looked for only where the plasmon lies under 5 eV.", "The absorption of a small sphere of it in water has no strong, clear peak between 0.5 and 5 eV, but rises to 50 μm² per μm³ by 5 eV. The sphere's plasmon needs ε₁ near −3.5 and a small ε₂."]}, "run_times": {"this_property": ["r²SCAN single point with independent-particle optics (28 atoms, 6×6×6 k-mesh, 291 bands, k·p interpolation between the k-points): 88 s on 4 vCPUs (AMD EPYC)."]}}